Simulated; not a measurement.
{"formula": "Y2MoO3(SeO3)3", "space_group": "P-1", "property": "point defect", "of": {"defect": "Mo vacancy"}, "method": {"name": "HSE06 supercell at one k-point, with the atoms held where r²SCAN left them after a search in PBEsol, and corrected for its size", "program": "VASP 6.6.1, with our DFT code for the band gap and the permittivities, and pydefect 0.10.1 for the correction"}, "notes": ["Charges from +4 to −6 were calculated, in a supercell of 108 atoms whose images lie 9.9 Å apart. There, at one mean-value k-point, away from Γ, VASP relaxed 91 defect structures with PBEsol, and then, with r²SCAN, the best at each charge that the defect held. A relaxation stops, often at its first step in the second functional, once it is predicted to gain under 4 meV more in the first or 8 meV in the second, and that gain is counted. One that runs out of steps may have up to 50 meV left. The size correction (after Kumagai and Oba) uses a static permittivity of 9.2 to 13.0 by axis.", "Each charge's spin was chosen at a k-point that splits degenerate levels, and in PBEsol unless another came close there, so a higher one may be the true one. Only the nearest neighbours are listed, so longer bonds may be left out.", "In such a compound of Mo, HSE06's gap may be too wide as well as too narrow, and the levels' depths err with it.", "The remaining notes are on the crystal's structure and ground state.", "In a wide-gap oxide of Ti, V, Nb, Ta, Mo or W, the gap in r²SCAN is typically 0 to 15% below the measured edge of absorption, by our tests."], "caution": "Some of these results are doubtful; see the notes after them.", "structure": {"cell": {"a": 6.513, "b": 7.086, "c": 10.783, "alpha": 84.84, "beta": 73.19, "gamma": 86.46}, "sites": [["Y", "2i", 0.2027, 0.1825, 0.1686], ["Y", "2i", 0.2676, 0.3608, 0.4909], ["Mo", "2i", 0.2782, 0.1077, 0.7946], ["Se", "2i", 0.2026, 0.6604, 0.2167], ["Se", "2i", 0.2123, 0.8599, 0.5064], ["Se", "2i", 0.3424, 0.6368, 0.8578], ["O", "2i", 0.0402, 0.1916, 0.393], ["O", "2i", 0.0593, 0.8723, 0.1959], ["O", "2i", 0.0816, 0.6001, 0.3816], ["O", "2i", 0.1, 0.4996, 0.149], ["O", "2i", 0.1775, 0.8287, 0.8208], ["O", "2i", 0.2133, 0.1665, 0.9549], ["O", "2i", 0.2817, 0.0381, 0.5831], ["O", "2i", 0.3062, 0.3255, 0.7011], ["O", "2i", 0.3585, 0.662, 0.5403], ["O", "2i", 0.4269, 0.3453, 0.2706], ["O", "2i", 0.4499, 0.7282, 0.9617], ["O", "2i", 0.4533, 0.9752, 0.2323]], "relaxed_in": "r²SCAN", "starting_structure": "a measured one from the Crystallography Open Database"}, "values": {"host_band_gap_eV": 4.18, "stable_charges": null, "transition_levels": [{"charges": "+3/+1", "above_valence_band_eV": null, "below_conduction_band_eV": null}, {"charges": "+1/0", "above_valence_band_eV": null, "below_conduction_band_eV": null}, {"charges": "0/-1", "above_valence_band_eV": null, "below_conduction_band_eV": null}, {"charges": "-1/-2", "above_valence_band_eV": null, "below_conduction_band_eV": null}, {"charges": "-2/-6", "above_valence_band_eV": null, "below_conduction_band_eV": null}]}, "ground_state": {"method": "r²SCAN", "program": "our DFT code", "energy_above_hull_meV_per_atom": 0, "magnetic_order": "none"}, "notes_on_the_results": {"notes": ["VASP then ran HSE06 on nine of the defect's structures and on the perfect cell, with the atoms held. Those are the states that were stable in r²SCAN or might become so, and the hybrid hasn't tested any other charge. The valence-band top is the perfect cell's highest level, moved by r²SCAN's step from its k-point to the true top, and the gap of 4.2 eV is HSE06's by our DFT code.", "The study in r²SCAN has these doubts. At a charge of +3, but for the move of the valence-band top to HSE06's, holes are bound hardly more deeply than in the perfect crystal, if at all, and may lie on the host. So that charge isn't counted. The closed shell at a charge of +2 came out unstable beside a stable open one, from whose structure it wasn't started. So a lower form or spin of it may have been missed, and its energy and levels aren't settled. That charge may be the lowest in mid-gap, so the energy there isn't settled. Whether a charge more positive than −5 is stable isn't known, since that turns on an energy that this method can't give. The hybrid ran only on its structures, so a level beside a charge of +3 and +2 isn't settled here either.", "As the Fermi level rises through the gap, the defect's charge seems to go from +3 to +1, then 0, then −1, then −2, then −6. (+3/+1) isn't settled, and came out 0.92 eV above the valence-band top and 3.27 eV below the conduction-band bottom. It takes more than one electron at once (negative U), and there the charge +2 lies 0.63 eV higher. (+1/0) isn't settled, and came out 1.00 eV above the valence-band top and 3.18 eV below the conduction-band bottom. (0/−1) isn't settled, and came out 1.45 eV above the valence-band top and 2.73 eV below the conduction-band bottom. (−1/−2) isn't settled, and came out 2.63 eV above the valence-band top and 1.55 eV below the conduction-band bottom. (−2/−6) isn't settled: at a charge of −5, the search for a trapped hole found only one that has at most a quarter of its orbital on any one atom, and whose depth this method can't give. Such a carrier can still be a small polaron that one atom shares with its neighbours. By r²SCAN or r²SCAN+rVV10, with the self-interaction taken out, most that we examined had over two thirds of their orbital on seven atoms. Whatever that state's energy, the charges −4 and −6 cross 2.37 eV above the valence-band top and 1.81 eV below the conduction-band bottom. The charge of −2 may not be stable at all, since the state at a charge of −5 may lie lower.", "Counting from the valence-band top, the study from r²SCAN's energies, in the same gap, has (+3/+1) at 0.77 eV; (+1/0) at 0.87 eV; (0/−1) at 1.58 eV; (−1/−2) at 2.63 eV; (−2/−6) unsettled at 2.83 eV. Not all of that study's levels are settled.", "At a charge of −6, one Se atom nearby moves 1.5 Å towards the site, and then has 3 O at 1.66 to 1.85 Å, while one other Se atom moves 1.2 Å. At a charge of −2, with two unpaired electrons and 97% of the atoms' spin on two O, one O atom nearby moves 1.7 Å, into the empty site, and then has 1 O at 1.22 Å. At a charge of −1, with one unpaired electron and 98% of the atoms' spin on three O, one O atom nearby moves 1.7 Å, into the empty site, and then has 2 O at 1.36 Å. At a charge of 0, one O atom nearby moves 1.6 Å, into the empty site, and then has 2 O at 1.29 Å, while one other O atom moves 1.0 Å towards the site. At a charge of +1, with one unpaired electron and 75% of the atoms' spin on two O, one O atom nearby moves 1.5 Å, and then has 1 O at 1.35 Å, while one other O atom moves 1.1 Å, and 4 atoms have between them formed 2 O–O bonds of 1.25 to 1.35 Å.", "At a charge of +3, HSE06 leaves a force of 1.7 eV/Å, net of any in the perfect cell, on an atom, so that state might gain up to some tenths of an eV by relaxing.", "At a charge of −2 and −4 at least one starting structure didn't settle, or rearranged the whole cell, and is left out. At a charge of −4 or above, the vacancy's holes can bond the anions around it in many ways. So further starting structures brought those anions together, or moved one towards the empty site. The most promising new structures, if any, were also relaxed in r²SCAN, and count where it finds them clearly lower. A still lower one isn't ruled out. At a charge of −6 the correction for the cell's size is 5.0 eV. It takes the charge as a point, and hasn't been tested here at so high a charge, so what rests on that state is less sure than usual.", "These further numbers aren't settled. By HSE06's own states, at +3, +2, +1, 0, −1, −2, −3, −4 and −6, (−2/−6) lies 1.26 eV below the conduction-band bottom.", "In r²SCAN another spin lay about as low at a charge of +3. The hybrid wasn't run with that spin, so such a charge may be more stable than it seems here."], "on_the_method": {"known_error": "This sort of defect wasn't checked systematically, but donors' levels deeper than 0.1 eV were 0.3 eV from measured ones on average, and anion vacancies' 0.5 eV."}}, "run_times": {"this_property": ["Our DFT code, r²SCAN single point (36 atoms, 24 k-points): 10 s on 16 vCPUs (AMD EPYC).", "Our DFT code, HSE06 single point with band energies (36 atoms, 12 k-points, bands at 3 k-points): 4.8 min on 16 vCPUs (AMD EPYC).", "Our DFT code, r²SCAN single point with band energies (36 atoms, 48 k-points, bands at 4 k-points): 17 s on 16 vCPUs (AMD EPYC).", "Our DFT code, r²SCAN DFPT Γ-point phonons, permittivity and Born charges with their ground state (36 atoms, 24 k-points, further k-points of its own for the field's response): 2.1 min on 16 vCPUs (AMD EPYC).", "pydefect, finite-size charge corrections, 118 runs: 2 to 6 s each on 4 vCPUs, summing to 4.8 min.", "Its runs, timed or not, include those on the perfect crystal, and the semilocal search for the defect's structures."]}}